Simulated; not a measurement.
{"material": "Al0.67Sc0.33N with Ca on 4.17% of the cation sites and Si on 4.17% of the cation sites, stress-free", "wanted": "its permittivity, stiffness and piezoelectric constants", "series": ["Wurtzites with 2 Ca on cation sites and 2 Si on cation sites, in a cell of 48 formula units, stress-free: the host changes", "Al0.67Sc0.33N with 2 X on cation sites and 2 Si on cation sites, in a cell of 48 formula units, stress-free: the element X changes", "Al0.67Sc0.33N with 2 Ca on cation sites and 2 X on cation sites, in a cell of 48 formula units, stress-free: the element X changes", "Al0.67Sc0.33N with n Ca on cation sites and n Si on cation sites, in a cell of 48 formula units, stress-free: the number n changes"], "method": "Plane-wave PAW DFT in our DFT code, at 0 K, in a neutral periodic cell of 48 formula units, Al28Sc16Si2Ca2N48, with a smooth cutoff centred at 570 eV (510 in HSE06). Structures were searched with the learned potential PET-MAD, and relaxed on the forces of r²SCAN+rVV10. The cations are in one fixed quasi-random arrangement. The cell's a and c are relaxed, and it keeps its hexagonal shape. Values in r²SCAN, PBEsol, LDA and HSE06 are each relaxed again in that functional, on its own lattice. Gaps are between the last filled and the first empty level on four k-points that include Γ, after a search for lower electronic states. Optical permittivities and Born charges are by perturbation theory, on k-points that our DFT code refines. The ions' harmonic response, the stiffness and the Berry phases are by finite differences on the k-point (¼, ¼, ¼), and in HSE06 on those four points.", "definitions": "Permittivities are relative and at fixed strain, stiffnesses are at fixed field, and piezoelectric constants are the proper ones. All are those of one domain, with no part from moving walls, hopping defects or a change of phase. Axis 3 is c, from a cation to the anion that it bonds along c, and the tensors are averaged about it. d33f = e33/C33 and e31f = e31 − e33·C13/C33 are a clamped film's, kt² = e33²/(e33² + ε₀·ε33·C33), and the sound speed is the longitudinal one at open circuit. The effective polar frequency is that at which one vibration with all the Born charges' strength would give the ions' part of the permittivity. The shifts are means along axis 3, for a field or a strain along it, and linearity is tested only there. Coordinations are Hoppe's effective ones.", "known_errors": ["Mean errors of r²SCAN+rVV10 against measurements at room temperature, with marks that were set beforehand: undoped wurtzites' stiffness, 5% on 15 values (mark 10%); undoped wurtzites' piezoelectric constants, 17% on 6 values (mark 20%); undoped wurtzites' static permittivity, 8% on 5 values (mark 15%); AlScN's stiffness, 5% on 14 values (mark 10%) and 8% on 6 changes with doping (mark 50%); AlScN's piezoelectric constants e, 10% on 11 values (mark 20%) and 22% on 2 changes with doping (mark 50%); AlScN's piezoelectric constants d, 13% on 7 values (mark 30%); d33 in wurtzite alloys other than AlScN, 57% on 4 values (mark 30%), which misses; their gain in d33, 37% on 6 changes with doping (mark 50%); AlN alloys' coupling, 36% on 7 values (mark 30%) and 65% on 2 changes with doping (mark 50%), which misses; AlN alloys' sound speed, 6% on 5 values (mark 7%) and 20% on 3 changes with doping (mark 50%); AlN alloys' static permittivity, 19% on 8 values (mark 20%); wurtzites' optical permittivity, 12% on 11 values (mark 10%) and 37% on 5 changes with doping (mark 50%), which misses.", "For AlN and its alloys alone, the sizes were off by these amounts: static permittivity −35 to +15% (9 values); constants e −13 to +24% (14 values); constants d −22 to +28% (9 values); coupling −4 to +94% (7 values); stiffness −16 to +14% (19 values); optical permittivity −6 to −3% (3 values).", "Most alloys' measured values are films' or resonators', and laboratories differ by up to about half, so that error may not all be the method's. Strained films, GaN's piezoelectric constants and hosts other than AlN, GaN and ZnO weren't checked against measurements.", "Against denser k-meshes, in three alloys, the semilocal permittivities, stiffnesses and e33 moved by 0.2% at most, and the shears' e by under 2%.", "In 8 polar cells VASP, along our DFT code's patterns of shifts, differed on average by 12.6% in the ions' part of ε33, 1.2% in e33 and 0.3% in C33.", "In 12 nitride alloys, the standard deviation between two or three quasi-random arrangements was 0 to 8% in e33, 1 to 12% in d33f and 0 to 5% in ε33."], "phases": {"wurtzite": {"static_permittivity_33": {"r²SCAN+rVV10": 12.88, "r²SCAN": 12.89, "PBEsol": 13.8, "LDA": 13.6, "HSE06": 12.7}, "static_permittivity_11": {"r²SCAN+rVV10": 9.71, "r²SCAN": 9.76, "PBEsol": 10.28, "LDA": 10.08, "HSE06": 9.51}, "optical_permittivity_33": {"r²SCAN+rVV10": 5.24, "r²SCAN": 5.21, "PBEsol": 5.74, "LDA": 5.69, "HSE06": 4.97}, "optical_permittivity_11": {"r²SCAN+rVV10": 5.02, "r²SCAN": 5.0, "PBEsol": 5.47, "LDA": 5.43, "HSE06": 4.77}, "e33_C_per_m2": {"r²SCAN+rVV10": 2.37, "r²SCAN": 2.29, "PBEsol": 2.49, "LDA": 2.63, "HSE06": 2.36}, "e31_C_per_m2": {"r²SCAN+rVV10": -0.66, "r²SCAN": -0.63, "PBEsol": -0.68, "LDA": -0.72, "HSE06": -0.65}, "e15_C_per_m2": {"r²SCAN+rVV10": -0.29, "r²SCAN": -0.27, "PBEsol": -0.29, "LDA": -0.3, "HSE06": -0.28}, "d33_pm_per_V": {"r²SCAN+rVV10": 21.9, "r²SCAN": 20.1, "PBEsol": 27.4, "LDA": 30.2, "HSE06": 21.5}, "d31_pm_per_V": {"r²SCAN+rVV10": -8.2, "r²SCAN": -7.5, "PBEsol": -10.2, "LDA": -11.2, "HSE06": -8.0}, "d15_pm_per_V": {"r²SCAN+rVV10": -3.1, "r²SCAN": -2.9, "PBEsol": -3.3, "LDA": -3.3, "HSE06": -2.9}, "d33f_pm_per_V": {"r²SCAN+rVV10": 11.46, "r²SCAN": 10.93, "PBEsol": 13.32, "LDA": 13.88, "HSE06": 11.42}, "e31f_C_per_m2": {"r²SCAN+rVV10": -2.17, "r²SCAN": -2.03, "PBEsol": -2.41, "LDA": -2.65, "HSE06": -2.14}, "thickness_coupling_kt2_percent": {"r²SCAN+rVV10": 19.2, "r²SCAN": 18.0, "PBEsol": 21.3, "LDA": 23.3, "HSE06": 19.4}, "C33_GPa": {"r²SCAN+rVV10": 207, "r²SCAN": 209, "PBEsol": 187, "LDA": 190, "HSE06": 207}, "C11_GPa": {"r²SCAN+rVV10": 290, "r²SCAN": 289, "PBEsol": 276, "LDA": 289, "HSE06": 293}, "C12_GPa": {"r²SCAN+rVV10": 144, "r²SCAN": 140, "PBEsol": 141, "LDA": 151, "HSE06": 142}, "C13_GPa": {"r²SCAN+rVV10": 132, "r²SCAN": 129, "PBEsol": 130, "LDA": 139, "HSE06": 131}, "C44_GPa": {"r²SCAN+rVV10": 94, "r²SCAN": 94, "PBEsol": 89, "LDA": 93, "HSE06": 96}, "sound_speed_along_c_km_per_s": {"r²SCAN+rVV10": 8.72, "r²SCAN": 8.72, "PBEsol": 8.39, "LDA": 8.45, "HSE06": 8.73}, "gap_eV": {"r²SCAN+rVV10": 3.26, "r²SCAN": 3.28, "PBEsol": 2.85, "LDA": 2.83, "HSE06": 4.19}, "lattice_constants_A": {"r²SCAN+rVV10": [3.278, 5.033], "r²SCAN": [3.281, 5.05], "PBEsol": [3.283, 5.016], "LDA": [3.26, 4.961], "HSE06": [3.279, 5.035]}, "what_explains_them_in_r²SCAN+rVV10": {"c_over_a": 1.535, "mean_u": 0.394, "least_and_most_buckling_of_a_column_A": [0.36, 0.64], "volume_per_cation_site_A3": 23.43, "density_g_per_cm3": 3.372, "by_element": {"Al": {"coordination": 3.9, "bond_A": 1.91, "bader_charge_e": 2.49, "born_charge_11_33_e": [2.66, 2.77], "shift_against_N_pm_per_MV_per_cm": 0.28, "shift_against_N_pm_per_percent_of_strain": 1.07}, "Sc": {"coordination": 4.0, "bond_A": 2.074, "bader_charge_e": 1.87, "born_charge_11_33_e": [2.97, 3.23], "shift_against_N_pm_per_MV_per_cm": 0.43, "shift_against_N_pm_per_percent_of_strain": 2.17}, "Si": {"coordination": 3.9, "bond_A": 1.785, "bader_charge_e": 3.12, "born_charge_11_33_e": [3.19, 3.48], "shift_against_N_pm_per_MV_per_cm": 0.2, "shift_against_N_pm_per_percent_of_strain": 0.55}, "Ca": {"coordination": 4.0, "bond_A": 2.245, "bader_charge_e": 1.42, "born_charge_11_33_e": [2.18, 2.09], "shift_against_N_pm_per_MV_per_cm": 0.21, "shift_against_N_pm_per_percent_of_strain": 1.21}, "N": {"coordination": 3.7, "bond_A": 1.944, "bader_charge_e": -2.27, "born_charge_11_33_e": [-2.76, -2.92]}}, "largest_shear_stress_that_the_held_shape_leaves_GPa": 0.8, "effective_polar_frequency_11_33_per_cm": [595, 493], "ions'_part_of_the_permittivity_33": {"linear": 7.64, "between fields of ±1 MV/cm": 7.63}, "with_the_ions_clamped": {"e33_C_per_m2": -0.52, "C33_GPa": 361}, "ions'_part_of_e33_C_per_m2": {"linear": 2.89, "between strains of ±0.5%": 2.89}}}}, "changes": {"from": "AlN with Sc on 33.3% of the cation sites, stress-free", "the wurtzite phase's static permittivity along c": {"r²SCAN+rVV10": -0.05, "r²SCAN": 0.0, "PBEsol": -0.11, "LDA": -0.16, "HSE06": -0.08, "methods_agree_on_the_sign": "too close to tell"}, "the wurtzite phase's e33, in C/m²": {"r²SCAN+rVV10": -0.15, "r²SCAN": -0.12, "PBEsol": -0.2, "LDA": -0.22, "HSE06": -0.17, "methods_agree_on_the_sign": "yes"}, "the wurtzite phase's d33 with its plane clamped, in pm/V": {"r²SCAN+rVV10": -0.6, "r²SCAN": -0.39, "PBEsol": -1.2, "LDA": -1.41, "HSE06": -0.75, "methods_agree_on_the_sign": "yes"}, "the wurtzite phase's thickness coupling kt², in %": {"r²SCAN+rVV10": -1.8, "r²SCAN": -1.3, "PBEsol": -2.7, "LDA": -3.1, "HSE06": -2.0, "methods_agree_on_the_sign": "yes"}, "the wurtzite phase's C33, in GPa": {"r²SCAN+rVV10": -2, "r²SCAN": -4, "PBEsol": 2, "LDA": 3, "HSE06": -1, "methods_agree_on_the_sign": "no"}}, "r²SCAN+rVV10_structure_of_the_wurtzite_phase": {"cell_A": [[9.835, 0.0, 0.0], [0.0, 11.357, 0.0], [0.0, 0.0, 10.067]], "fractional_positions": {"Al": "0.9992 0.0087 0.0028; 0.1654 0.2401 0.9991; 0.9971 0.1598 0.2505; 0.9934 0.0065 0.5018; 0.1533 0.2539 0.5020; 0.9953 0.1695 0.7544; 0.1592 0.9254 0.2555; 0.9926 0.4915 0.5171; 0.9948 0.6710 0.7376; 0.1610 0.9253 0.7516; 0.3333 0.1709 0.2631; 0.5056 0.4111 0.2654; 0.5095 0.2478 0.4996; 0.3366 0.4915 0.0034; 0.5003 0.7559 0.9978; 0.5084 0.9220 0.2598; 0.5118 0.7513 0.5060; 0.5016 0.9138 0.7450; 0.8368 0.2390 0.9988; 0.6679 0.1626 0.2581; 0.6734 0.9988 0.5044; 0.8331 0.2481 0.5030; 0.6726 0.1639 0.7491; 0.8317 0.9244 0.2566; 0.6808 0.5021 0.5055; 0.8310 0.7544 0.5151; 0.6751 0.6770 0.7513; 0.8386 0.9265 0.7487", "Sc": "0.1604 0.4040 0.2416; 0.0006 0.4916 0.9767; 0.1625 0.7559 0.9867; 0.1643 0.7555 0.5071; 0.3282 0.9982 0.0120; 0.4988 0.2505 0.0018; 0.3350 0.9997 0.4806; 0.3312 0.1630 0.7368; 0.5028 0.4133 0.7307; 0.3388 0.6735 0.2337; 0.3262 0.4960 0.4864; 0.3361 0.6642 0.7522; 0.6661 0.9985 0.9956; 0.8294 0.4056 0.2528; 0.8343 0.7627 0.9892; 0.6645 0.6745 0.2533", "Si": "0.1624 0.4065 0.7560; 0.8373 0.4052 0.7535", "Ca": "0.9958 0.6663 0.2601; 0.6660 0.5025 0.9897", "N": "0.9967 0.0021 0.1944; 0.1658 0.2276 0.1890; 0.9949 0.1683 0.4429; 0.1429 0.4115 0.4465; 0.0000 0.0108 0.6901; 0.1470 0.2619 0.6935; 0.0018 0.1677 0.9424; 0.1807 0.4013 0.9326; 0.9940 0.4847 0.1757; 0.1748 0.7733 0.1924; 0.9878 0.6557 0.4961; 0.1465 0.9263 0.4417; 0.0001 0.4803 0.7132; 0.1600 0.7596 0.7161; 0.9959 0.6634 0.9262; 0.1526 0.9324 0.9373; 0.3373 0.0057 0.2314; 0.5019 0.2475 0.2171; 0.3286 0.1875 0.4565; 0.5169 0.4135 0.4648; 0.3322 0.9853 0.6903; 0.5155 0.2380 0.6876; 0.3244 0.1660 0.9422; 0.4780 0.4122 0.9277; 0.3443 0.4852 0.1996; 0.5019 0.7726 0.1845; 0.3476 0.6750 0.4519; 0.5211 0.9102 0.4471; 0.3001 0.4861 0.6930; 0.5133 0.7514 0.6917; 0.3434 0.6559 0.9631; 0.4903 0.9103 0.9315; 0.6658 0.0051 0.2058; 0.8316 0.2304 0.1885; 0.6722 0.1637 0.4487; 0.8353 0.4115 0.4614; 0.6700 0.0010 0.6961; 0.8340 0.2544 0.6928; 0.6759 0.1706 0.9349; 0.8403 0.3884 0.9220; 0.6564 0.4956 0.2164; 0.8220 0.7733 0.1924; 0.6740 0.6667 0.4641; 0.8358 0.9183 0.4503; 0.7009 0.5016 0.7027; 0.8342 0.7622 0.7036; 0.6567 0.6899 0.9337; 0.8474 0.9362 0.9328"}}, "run_times": ["one phase's search with PET-MAD, and its r²SCAN+rVV10 relaxations in our DFT code, 2 runs (96 atoms): 214 to 467 s each on 8 vCPUs (Intel Xeon).", "r²SCAN+rVV10 relaxations and responses to fields and strains, for 1 phase, in our DFT code (96 atoms): 713 s on 16 vCPUs (AMD EPYC).", "the phases relaxed again in r²SCAN, in our DFT code, with steps from PET-MAD (96 atoms): 47 s on 8 vCPUs (AMD EPYC).", "r²SCAN relaxations and responses to fields and strains, for 1 phase, in our DFT code (96 atoms): 1,211 s on 16 vCPUs (Intel Xeon).", "the phases relaxed again in PBEsol, in our DFT code, with steps from PET-MAD (96 atoms): 43 s on 8 vCPUs (Intel Xeon).", "PBEsol relaxations and responses to fields and strains, for 1 phase, in our DFT code (96 atoms): 1,468 s on 16 vCPUs (Intel Xeon).", "the phases relaxed again in LDA, in our DFT code, with steps from PET-MAD (96 atoms): 51 s on 8 vCPUs (Intel Xeon).", "LDA relaxations and responses to fields and strains, for 1 phase, in our DFT code (96 atoms): 961 s on 16 vCPUs (Intel Xeon).", "HSE06 relaxations and responses to fields and strains, for 1 phase, in our DFT code (96 atoms): 5,791 s on 16 vCPUs (Intel Xeon)."]}